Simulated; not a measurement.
{"material": "amorphous Si₅₄H₄₆ at 1.643 g/cm³", "family": "covalent amorphous films", "design": {"base": "Si", "second": "H", "second_percent": 46, "third": null, "third_percent": 0, "fourth": null, "fourth_percent": 0, "packing": 80}, "nominal_atomic_percent": {"H": 46.0, "Si": 54.0}, "method": "Learned potentials (NEPs) cooled 6 melts of about 148 atoms (starting temperature 2100 to 2400 K) at 5.1 to 83 K/ps, at the design's density. Of several coolings of each, the amorphous one of lowest energy was annealed by the learned potential PET-MAD. The amorphous ones were 6 from NEP89. r²SCAN+rVV10 then relaxed each glass's atoms at 0 K. Springs hindered gas molecules from forming while it was hot, and where there is Si they also hinder any O from bonding to C or H. The density is an input. So fast a quench leaves far more dangling bonds than a real film has, and the composition may really crystallise or unmix. VASP then calculated the cells in r²SCAN+rVV10 at one k-point, without spin. A cell counts as relaxed if no force is over 0.15 eV/Å. A learned potential proposes how the ions follow a strain or a field, and directions in which it slides are pinned. That can leave one cell's modulus a fifth too high. The moduli are Voigt's averages, an upper bound. Neighbours are counted within 0.4 Å of the sum of their covalent radii but not across four-membered rings, and their means are over the atoms other than hydrogen. The mean bond length averages each kind of bond's median, and leaves out bonds to hydrogen. The formation energy is from the elements' crystals and molecules, whose runs had their own cutoff and k-meshes, with no correction. The electrons' responses are plain r²SCAN's. The spectrum is of independent electrons on a finer mesh, with the empty bands raised by HSE06's shift. The index is at 633 nm, from ε∞ in a finite field, with that spectrum's dispersion. A defect's absorption can pull a cell's index below √ε∞.", "check_against_measurements": {"summary": "Against measurements on deposited films, at their measured densities, this method's mean error, and its root-mean-square error in a change, were: Young's modulus 15% high and 31% (9 cases, and 4 with no value); index 31% high and 76% (10 cases, and 7 with no value); dielectric constant κ 4% low and 23% (13 cases, and 1 with no value). Over amorphous materials of all sorts, they were 1% high and 2% for 50 bond lengths, and 1% high and 13% for 53 coordination numbers. The index did no better than predicting no change. No formation energy or thermal conductivity was compared.", "properties": {"Young's modulus": {"bar": "missed, with an error in a change of 31%, against a bar of 22% and 143% for predicting no change", "least_change_taken_as_resolved": "37%"}, "dielectric constant κ": {"bar": "missed, with an error in a change of 23%, against a bar of 15% and 40% for predicting no change", "least_change_taken_as_resolved": "27%"}, "mean bond length": {"bar": "missed, with an error in a change of 2.7% among films, against a bar of 2% and 22% for predicting no change", "least_change_taken_as_resolved": "4%"}, "mean coordination number": {"bar": "missed, with an error in a change of 13% (15% among films), against a bar of 10% and 69% for predicting no change", "least_change_taken_as_resolved": "17%"}}, "failed": {"refractive index": "an error in a change of 76%, against a bar of 3.5% and 18% for predicting no change"}}, "caution": "Some of these results are doubtful; see the notes after them.", "density_g_per_cm3": {"mean": 1.643, "standard_error": 0.0, "cells": 6}, "youngs_modulus_gpa": {"mean": 36.791, "standard_error": 1.647, "cells": 6}, "mean_coordination": {"mean": 3.987, "standard_error": 0.006, "cells": 6}, "mean_bond_length_angstrom": {"mean": 2.347, "standard_error": 0.002, "cells": 6}, "formation_energy_ev_per_atom": {"mean": 0.149, "standard_error": 0.007, "cells": 6}, "pressure_gpa": {"mean": 0.051, "standard_error": 0.165, "cells": 6}, "reuss_lower_bound_on_youngs_modulus_gpa": 32.953, "neighbours": {"H": {"Si": {"number": 1.0, "median_distance_angstrom": 1.491}}, "Si": {"H": {"number": 0.852, "median_distance_angstrom": 1.491}, "Si": {"number": 3.136, "median_distance_angstrom": 2.347}}}, "notes_on_the_results": {"remarks": ["Cell 1 gave no response to a field. Its gap in r²SCAN is under 0.25 eV, which is too narrow for a finite field.", "Cell 2 gave no response to a field. Its ε∞ was very uneven or far too large, as a level in the gap can make it, and is left out.", "Cell 3 gave no response to a field. Its gap in r²SCAN is under 0.25 eV, which is too narrow for a finite field.", "The cells together hold free molecules, which a real film might lose: 1 H6Si2.", "HSE06's highest filled and lowest empty levels at Γ, which may be a defect's, lie 0.19, 0.93, 0.42, 2.11 eV apart in the cells. It puts the six levels on each side of the gap 0.43 eV further apart, on average, than r²SCAN does."]}, "run_times": ["melt and quenches on learned NEPs in LAMMPS, and an anneal on PET-MAD-S 1.6, 6 runs (147 to 148 atoms): 6,766 to 7,175 s each on 4 vCPUs (AMD EPYC).", "r²SCAN+rVV10 relaxation in VASP, 6 runs (147 to 148 atoms): 371 to 2,875 s each on 16 vCPUs (AMD EPYC, Intel Xeon).", "r²SCAN response to a field in VASP, with no result, 2 runs: 110 to 171 s each on 16 vCPUs (AMD EPYC).", "r²SCAN+rVV10 elastic constants in VASP, 6 runs (147 to 148 atoms): 719 to 2,923 s each on 16 vCPUs (AMD EPYC, Intel Xeon).", "HSE06 levels in VASP, 4 runs (147 to 148 atoms): 98 to 131 s each on 16 vCPUs (AMD EPYC).", "r²SCAN optical spectrum in VASP, 4 runs (147 to 148 atoms): 444 to 613 s each on 16 vCPUs (AMD EPYC).", "r²SCAN response to a field in VASP, 2 runs (147 to 148 atoms): 1,126 to 1,496 s each on 16 vCPUs (AMD EPYC).", "r²SCAN+rVV10 force constants in VASP, 2 runs (147 to 148 atoms): 491 to 1,116 s each on 16 vCPUs (AMD EPYC)."]}